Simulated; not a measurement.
{"material": "amorphous Al₇₁Si₁₆Ba₈Sr₅ oxide", "nominal_atomic_percent": {"Al": 28.23, "Ba": 3.18, "O": 60.24, "Si": 6.36, "Sr": 1.99}, "how_its_cells_were_made": "The learned potential PET-MAD-S 1.6 cooled 6 melts of about 99 atoms (starting temperature 3300 to 3700 K) at 73 to 81 K/ps, with its pressure corrected to DFT's, to 45% of their starting temperature, and then to 300 K in a few ps. VASP, in r²SCAN+rVV10 without spin, then relaxed each glass's atoms and volume at 0 K. Springs kept the hot anions from pairing. So fast a quench leaves more disorder than a real glass has, and the composition may really crystallise or unmix.", "cell": "Number 4 of 6. One cell's values scatter about the glass's.", "atoms_in_the_cell": {"Al": 28, "Ba": 4, "O": 60, "Si": 6, "Sr": 2}, "structure": {"method": "A learned potential's quench, last relaxed in r²SCAN+rVV10 by our DFT code.", "cubic_cell_side_angstrom": 10.854, "positions_angstrom": {"Al": [[6.24, 9.03, 7.73], [4.93, 9.55, 0.66], [7.98, 9.55, 2.23], [8.54, 4.06, 6.7], [5.97, 9.65, 4.65], [4.05, 1.58, 4.11], [3.46, 8.46, 6.37], [6.61, 0.63, 0.56], [1.94, 6.55, 8.43], [0.65, 8.51, 3.46], [9.54, 6.31, 5.11], [9.85, 0.05, 6.82], [1.85, 0.03, 5.11], [8.74, 10.13, 9.4], [5.05, 6.96, 9.35], [5.22, 4.5, 4.12], [0.35, 8.28, 6.48], [0.54, 5.1, 0.52], [8.53, 8.96, 5.42], [0.92, 2.9, 4.38], [2.2, 7.06, 0.12], [6.54, 1.82, 5.19], [1.44, 0.96, 8.04], [6.73, 6.32, 6.51], [2.11, 5.59, 3.15], [3.2, 8.66, 3.42], [6.21, 2.68, 7.82], [5.55, 3.0, 1.69]], "Ba": [[2.63, 1.85, 0.26], [9.34, 2.42, 10.16], [6.04, 6.79, 1.76], [9.19, 6.8, 8.86]], "O": [[1.02, 8.16, 8.3], [1.84, 8.74, 10.78], [0.02, 7.98, 1.95], [0.87, 4.42, 3.52], [9.75, 5.75, 0.92], [1.1, 10.72, 9.31], [4.28, 2.09, 2.45], [10.29, 8.5, 4.69], [10.79, 6.58, 6.35], [5.61, 0.48, 4.38], [7.41, 2.69, 6.53], [10.06, 9.08, 9.95], [3.17, 1.07, 8.17], [3.33, 6.63, 9.64], [7.42, 9.01, 3.85], [3.62, 5.03, 3.78], [9.9, 3.98, 7.82], [6.41, 10.0, 1.62], [2.2, 1.66, 4.19], [5.05, 2.9, 4.96], [4.87, 3.82, 8.26], [7.53, 9.05, 8.82], [5.76, 7.31, 7.71], [6.85, 9.5, 6.18], [3.52, 0.42, 5.7], [1.1, 3.32, 6.09], [4.94, 0.3, 10.81], [0.47, 3.41, 0.56], [4.03, 8.66, 1.92], [6.85, 3.03, 9.42], [1.85, 9.87, 3.56], [5.61, 1.15, 7.16], [0.87, 6.25, 10.03], [3.05, 6.94, 7.03], [4.47, 9.62, 7.46], [9.23, 6.39, 3.34], [2.0, 5.85, 1.39], [4.39, 8.71, 4.78], [4.74, 3.57, 0.19], [5.98, 5.61, 10.03], [7.81, 1.96, 3.99], [8.12, 0.19, 10.72], [9.07, 4.61, 5.17], [8.12, 7.21, 5.83], [6.99, 2.18, 1.23], [9.72, 9.16, 6.96], [9.24, 0.6, 8.3], [0.68, 0.55, 6.46], [9.11, 10.81, 2.65], [5.32, 8.24, 10.45], [1.65, 4.88, 8.0], [9.0, 0.05, 5.27], [10.36, 1.96, 3.9], [8.33, 8.0, 1.43], [5.7, 5.61, 5.35], [1.88, 9.19, 6.01], [0.9, 2.48, 8.62], [2.03, 7.33, 3.67], [6.18, 4.36, 2.67], [7.53, 5.18, 7.54]], "Si": [[0.78, 9.18, 9.63], [9.09, 0.97, 3.9], [4.19, 0.39, 7.18], [5.59, 4.06, 9.75], [0.63, 3.71, 7.59], [9.57, 7.06, 1.9]], "Sr": [[3.41, 4.65, 6.38], [8.97, 3.93, 2.88]]}}, "density": {"method": "The volume that VASP's r²SCAN+rVV10 gave after the learned potential's quench.", "known_error": "It was 4% from the measured density (root mean square) in 45 oxide glasses and dense films.", "g_per_cm3": 3.39}, "thermal_conductivity": {"method": "Calculated by the harmonic theory of Allen and Feldman, in r²SCAN+rVV10 without spin, by our plane-wave PAW DFT code. That relaxed the cell's atoms again at its volume, to 0.003 eV/Å, and found its force constants by perturbation theory, at 500 eV and Γ. They were interpolated to 4×4×4 wavevectors, with the long-ranged forces of the Born charges. A mode's diffusivity sums its couplings to the others by the heat flux, and we gave that sum's delta function a Gaussian's standard deviation of 1.4 meV, which is four spacings of the lower half of the modes. The modes have Bose–Einstein statistics, and the structure is frozen at every temperature. Anharmonicity, the long free paths of sound waves, any electrons' heat and a film's interfaces are left out.", "known_error": "It usually reads low, and it failed its check on films. For about 55 bulk oxide glasses at room temperature, it gave a median 0.8 of the measured value, and 0.65 to 1.1 for eight in ten. About a quarter of those were measured as diffusivities, which we multiplied by our own heat capacities. For 19 oxide and nitride films the median was 0.8 too, but that range was 0.5 to 1.6, and it predicted the changes between one laboratory's films no better than assuming none. In–Zn and In–Ga–Zn oxides read 0.45 to 0.75, and no oxide of Hf or Zr could be checked. Other temperatures are nearly unchecked, and the cold values can be much lower still, as Si₃N₄'s was at 100 K.", "at_300_k_w_per_m_k": 0.985, "along_x_y_and_z_at_300_k_w_per_m_k": [1.09, 1.01, 0.855], "by_temperature_w_per_m_k": {"100 K": 0.429, "150 K": 0.64, "200 K": 0.794, "250 K": 0.904, "300 K": 0.985, "400 K": 1.09, "500 K": 1.15, "600 K": 1.19}}, "dielectric_response": {"method": "Perturbation theory in r²SCAN+rVV10 by our DFT code, on a shifted 2×2×2 mesh, with the ions' part from the harmonic modes at Γ. One soft mode can dominate that part in a cell.", "known_error": "These weren't themselves checked against measurements. In 356 oxide cells both constants were a median 2% above those of a method in VASP, whose static constant erred by about 25% against measured oxides. That one was 1.6 to 1.8 times too high for five of nine films with much La or Zr, and only 0.4 to 0.6 of the four highest measured constants, those of Nb₂O₅, SrTa₂O₆, LaLuO₃ and a bismuth borate.", "electronic_dielectric_constant": 2.74, "static_dielectric_constant": 8.81, "mean_born_charges_e": {"Al": 2.66, "Ba": 2.66, "O": -1.8, "Si": 3.06, "Sr": 2.44}}, "run_times": ["r²SCAN+rVV10 relaxation, perturbation theory with a field and Allen–Feldman sums in our DFT code (100 atoms): 362 s on 16 vCPUs (AMD EPYC)."]}